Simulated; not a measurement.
{"formula": "Zr2Pt2GaBi", "space_group": "I-42d", "property": "point defect", "of": {"defect": "N on Bi's site"}, "method": {"name": "DD-RSH-CAM supercell at one k-point, with the atoms held where r²SCAN left them after a search in PBEsol, and corrected for its size", "program": "VASP 6.6.1, with our DFT code for the band gap and the permittivities, and pydefect 0.10.1 for the correction"}, "notes": ["An electron that might trap itself beside it wasn't sought. Only the nearest neighbours are listed, so longer bonds may be left out.", "The remaining notes are on the crystal's structure and ground state.", "In an intermetallic compound, boride, carbide or silicide of a transition metal, the gap in r²SCAN can be too wide as well as too narrow.", "With spin–orbit coupling a gap in r²SCAN is usually too narrow, so it needn't be nearer the real one than the gap without."], "caution": "Some of these results are doubtful; see the notes after them.", "structure": {"cell": {"a": 6.359, "c": 12.672}, "sites": [["Zr", "8c", 0, 0, 0.2442], ["Pt", "8d", 0.2343, 0.25, 0.125], ["Ga", "4a", 0, 0, 0], ["Bi", "4b", 0, 0, 0.5]], "relaxed_in": "r²SCAN", "starting_structure": "a calculated one from the Open Quantum Materials Database"}, "values": {"host_band_gap_eV": 1.06, "stable_charges": null, "transition_levels": [{"charges": "0/-1", "above_valence_band_eV": null, "below_conduction_band_eV": null}, {"charges": "-1/-2", "above_valence_band_eV": null, "below_conduction_band_eV": null}, {"charges": "-2/-3", "above_valence_band_eV": 0.83, "below_conduction_band_eV": 0.23}, {"charges": "-3/-4", "above_valence_band_eV": 1.05, "below_conduction_band_eV": 0.01}]}, "ground_state": {"method": "r²SCAN", "program": "our DFT code", "energy_above_hull_meV_per_atom": 0, "magnetic_order": "none"}, "notes_on_the_results": {"notes": ["Charges from +2 to −4 were calculated, in a supercell of 60 atoms whose images lie 11.9 Å apart. There, at one mean-value k-point, away from Γ, VASP relaxed 29 defect structures with PBEsol, and then, with r²SCAN, the best at each charge that the defect held. A relaxation stops, often at its first step in the second functional, once it is predicted to gain under 4 meV more in the first or 8 meV in the second, and that gain is counted. One that runs out of steps may have up to 50 meV left. The size correction (after Kumagai and Oba) uses a static permittivity of 22.", "VASP then ran DD-RSH-CAM on six of the defect's structures and on the perfect cell, with the atoms held. Those are the states that were stable in r²SCAN or might become so, and the hybrid hasn't tested any other charge. The valence-band top is the perfect cell's highest level, moved by r²SCAN's step from its k-point to the true top, and the gap of 1.1 eV is DD-RSH-CAM's by our DFT code. These values leave out spin–orbit coupling, which narrows the ground state's gap by 0.14 eV. DD-RSH-CAM's share of exact exchange falls from 100% at short range to 6% at long range, which is the inverse of the crystal's electronic permittivity, and is half way between at 0.4 Å. Where a band edge is made of d levels whose shell isn't full, DD-RSH-CAM's gap can be far too wide: by 1 to 3 eV in the monoxides from MnO to NiO (Liu et al., 2020, J. Phys.: Condens. Matter 32, 015502). In our tests it is 0.7 eV too wide in TiO₂, whose shell is empty, and in LiCoO₂, whose cobalt has no moment, it is 6.5 eV where HSE06 gives 4.2.", "A carrier is widely spread in the hybrid. In so small a cell its exchange with itself and the size correction then make its level too deep, so that isn't settled. In our tests such acceptors came out 0.15 to 0.35 eV deeper than measured.", "A charge of +2 isn't counted, since its last carriers are probably the band's own, which only so small a cell holds near the defect.", "As the Fermi level rises through the gap, the defect's charge seems to go from +2 to 0, then −1, then −2, then −3, then −4. (+2/0) isn't settled, and came out 0.02 eV above the valence-band top and 1.03 eV below the conduction-band bottom. It takes more than one electron at once, and there the charge +1 lies at most 0.02 eV higher (which is what a free hole adds to the charge of 0), so the size of any negative U isn't known. (0/−1) isn't settled, and came out 0.26 eV above the valence-band top and 0.80 eV below the conduction-band bottom. (−1/−2) isn't settled, and came out 0.53 eV above the valence-band top and 0.53 eV below the conduction-band bottom. (−2/−3) lies 0.83 eV above the valence-band top and 0.23 eV below the conduction-band bottom. (−3/−4) lies 1.05 eV above the valence-band top and 0.01 eV below the conduction-band bottom.", "Counting from the valence-band top, the study from r²SCAN's energies, in HSE06's gap of 1.2 eV, has (0/−1) at 0.20 eV; (−1/−2) at 0.50 eV; (−2/−3) at 0.95 eV; (−3/−4) at 1.19 eV. That puts (0/−1) 1.04 eV, (−1/−2) 0.75 eV, (−2/−3) 0.29 eV and (−3/−4) 0.06 eV below HSE06's conduction-band bottom.", "At a charge of 0, it has 3 Zr at 2.06 to 2.30 Å and 1 Pt at 2.29 Å, where Bi had 4 Pt at 2.81 Å and 6 Zr at 3.18 to 3.24 Å (of which 3 Zr are now 3.88 to 4.42 Å away and 3 Pt are now 3.07 to 4.20 Å away), and lies 1.5 Å off the site, and one Zr atom has moved 1.0 Å towards the defect's site. At a charge of −1, with one unpaired electron and 67% of the atoms' spin on four Zr, one N and one Pt, it has 3 Zr at 2.04 to 2.28 Å and 1 Pt at 2.29 Å, where Bi had 4 Pt at 2.81 Å and 6 Zr at 3.18 to 3.24 Å (of which 3 Zr are now 3.90 to 4.46 Å away and 3 Pt are now 3.10 to 4.26 Å away), and lies 1.6 Å off the site, and one Zr atom has moved 1.0 Å towards the defect's site. At a charge of −2, it has 3 Zr at 2.00 to 2.28 Å and 1 Pt at 2.24 Å, where Bi had 4 Pt at 2.81 Å and 6 Zr at 3.18 to 3.24 Å (of which 3 Zr are now 3.89 to 4.54 Å away and 3 Pt are now 3.16 to 4.29 Å away), and lies 1.6 Å off the site, and one Zr atom has moved 1.1 Å towards the defect's site. At a charge of +2, it has 3 Zr at 2.09 to 2.19 Å and 3 Pt at 2.83 to 2.95 Å, where Bi had 4 Pt at 2.81 Å and 6 Zr at 3.18 to 3.24 Å (of which 3 Zr are now 4.24 to 4.39 Å away and 1 Pt is now 4.31 Å away), and lies 1.5 Å off the site. At a charge of −3, with one unpaired electron and 64% of the atoms' spin on five Zr and one Pt, it has 3 Zr at 2.03 to 2.20 Å and 1 Pt at 2.24 Å, where Bi had 4 Pt at 2.81 Å and 6 Zr at 3.18 to 3.24 Å (of which 3 Zr are now 3.93 to 4.61 Å away and 3 Pt are now 3.20 to 4.37 Å away), and lies 1.7 Å off the site, and one Zr atom has moved 1.1 Å towards the defect's site.", "At a charge of +2, 0 and −1 a carrier has a wide orbital, which in so small a cell gains up to 0.10 eV too much by exchange with itself, so it may be bound that much less.", "This method has missed carriers that trap themselves on low-spin Co in its oxides, so it may miss one on Pt here, and a level near a band edge may in truth be deeper. That near the valence-band top, and at so high a charge, (+2/0) may not lie in the gap at all, given the error of the correction for the cell's size. That near the conduction-band bottom, and at so high a charge, (−2/−3) and (−3/−4) may not lie in the gap at all, given the error of the correction for the cell's size.", "In r²SCAN another spin lay about as low at a charge of −4. The hybrid wasn't run with that spin, so such a charge may be more stable than it seems here.", "The charge −3 is stable by only 0.11 eV, which is within this method's error, so it may not be stable at all."], "on_the_method": {"known_error": "This sort of defect wasn't checked systematically, but donors' levels deeper than 0.1 eV were 0.4 eV from measured ones on average, and anion vacancies' 0.2 eV."}}, "run_times": {"this_property": ["Our DFT code, r²SCAN DFPT permittivity and Born charges with their ground state (12 atoms, 5×5×5 k-mesh, further k-points of its own for the field's response): 46 s on 16 vCPUs (AMD EPYC).", "Our DFT code, RPA@r²SCAN dielectric matrix at one q-point with its ground state (12 atoms, 4 k-points, 1,069 empty bands, 150 eV screening cutoff): 31 s on 16 vCPUs (AMD EPYC).", "Our DFT code, DD-RSH-CAM single point (12 atoms, 75 k-points): 91 s on 16 vCPUs (Intel Xeon).", "Our DFT code, DD-RSH-CAM's screened stand-in single point with band energies (12 atoms, 75 k-points, bands at 1 k-point): 83 s on 16 vCPUs (AMD EPYC).", "Our DFT code, r²SCAN single point (12 atoms, 32 k-points): 12 s on 4 vCPUs (AMD EPYC).", "Our DFT code, HSE06 single point with band energies (12 atoms, 75 k-points, bands at 1 k-point): 83 s on 16 vCPUs (AMD EPYC).", "Our DFT code, r²SCAN single point with band energies (12 atoms, 75 k-points, bands at 4 k-points): 15 s on 4 vCPUs (AMD EPYC).", "Our DFT code, r²SCAN DFPT Γ-point phonons, permittivity and Born charges with their ground state (12 atoms, 5×5×5 k-mesh, further k-points of its own for the field's response): 84 s on 16 vCPUs (AMD EPYC).", "pydefect, finite-size charge corrections, 38 runs: 2 to 3 s each on 4 vCPUs (AMD EPYC), summing to 98 s.", "Its runs, timed or not, include those on the perfect crystal, and the semilocal search for the defect's structures."]}}